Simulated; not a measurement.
{"film": "amorphous InGaZnO₄ of low density (5.24 g/cm³)", "defect": "one added H", "method": "Plane-wave PAW DFT in VASP 6.6.1, with the potentials In_d, Ga_d_GW, Zn, O and H, at 450 eV, in a periodic amorphous cell of about 72 metal atoms, made self-consistent at the one k-point (¼, ¼, ¼). Each run begins with a rough one in PBEsol, which in a charged cell gives a BRMIX warning, as it starts from neutral atoms. Every run is a single point at a structure that r²SCAN relaxed in our DFT code, in a cell that a learned potential had quenched. A defect's structure is a minimum from a search about one site. It needn't be the lowest there, nor its charge the stable one. The cell has one defect for about 100 O, and a uniform background cancels any charge. Its O are matched to the perfect film's by the least movement, which also names any vacant site, and a distance from the defect is from the nearest of that site and its H. r²SCAN and LAK are meta-GGAs, and HSE06 is a screened hybrid. A shift is a core electron's binding energy, as XPS sees it, less its element's mean in the perfect cell. An initial-state shift has no hole, and is that of the depth of r²SCAN's 1s level, for the metals too. A shift with the hole comes from the cost in total energy of taking an electron from one atom's O 1s, In 3d, Ga 2p or Zn 2p shell and out of the cell, while the valence electrons relax, without spin, and the atoms and the other core electrons are held. That cost less the 1s level's depth is set against its mean over eight O, or two atoms of that metal, drawn at random from the perfect cell, and the difference is added to the initial-state shift. A defect's cell is aligned with the perfect one on the levels of the half of the atoms that lie furthest from the defect. The atoms described are any hydroxyl's O, the nearest metal to any H on metal and, where electrons are trapped, the nearby metal or pair of metals whose spheres gain most s electrons in r²SCAN. Beside an H, those must also match the metals that hold the electrons in our DFT code. If that leaves no O or no metal, the most changed one is added, which is that within 4 Å whose 1s level the defect moves most, up or down. In, Ga and Zn count as bonded to O within 2.65, 2.35 and 2.5 Å, and to H within 2.45, 2.2 and 2.25, and H to O within 1.3.", "film's_making": "The film is modelled by 8 cubic, periodic and stoichiometric cells of 168 atoms, with no surface and no hydrogen of their own. A learned potential cooled each from a melt, at 10 K/ps from 1,900 to 700 K, in a swollen box that it then released, which left it less dense, with wider voids. r²SCAN relaxed the cells to zero pressure, though a cube keeps a shear stress of about 1 GPa, and aged them: it put a vacancy (neutral, and +2) or a proton at each O, or a hydride beside each metal atom, relaxed, undid that and relaxed again, and kept any form that was over 0.04 eV lower with no O–O or metal–metal bond. A wider search can still find lower ones. A sputtered or ALD film isn't made so, and its structure may differ.", "known_errors": "An initial-state shift can have the wrong sign beside a defect: in our first 450 or so defects, r²SCAN's hole added 0.4 to 1.0 eV at a hydroxyl, and took 0.3 to 1.0 eV from a metal with trapped electrons, 0.2 ± 0.1 from a hydride's metal and 0.1 ± 0.2 from an O beside a vacancy. Beside a charged defect that was alone, with no free carriers, the shifts would be roughly 0.2 eV higher for each positive charge and lower for each negative one, which can be 100% of them, and that isn't added. The few drawn atoms leave the zero of the shifts with a hole unsure by about 0.04 eV, or 8% of a shift of 0.5 eV. In five defects' cells, a cutoff of 600 eV or four k-points moved r²SCAN's shifts by at most 0.01 eV, or 2% of their mean size. Between gases, such shifts were within about 5% of those of PySCF with all electrons, though each metal had only two or three gases. No larger cell was tried, and no second code has repeated a film.", "lab_check": "Against hydroxyls' measured O 1s shifts in eight crystalline hydroxides and oxyhydroxides, r²SCAN's were 14% (0.16 eV) off on average, mostly too small, which passes our bar of 25%. LAK's and HSE06's were 12% off. In amorphous InGaZnO₄, ZnGa₂O₄ and ZnAl₂O₄, seven separations of O 1s from a metal's line, less the same in that metal's own oxide, were 92% (0.23 eV) off in r²SCAN, which misses that bar, though the sources themselves scatter by 0.1 to 0.3 eV. The shifts of metal–metal bonds in GaSe and InSe had the right sign and were 33% too small, but are too few for a test. No shift at a vacancy or a hydride was checked.", "series": "XPS shifts: added H atoms in amorphous InGaZnO₄ of low density (5.24 g/cm³)", "cell": {"name": "cell 3, site 79", "atoms_with_no_defect": "In24 Ga24 Zn24 O96", "side_Å": 13.47, "film's_density_g/cm³": 5.24}, "charge": "−1", "hydrogen_is": "a hydroxyl", "atoms_within_4_Å_of_the_defect_or_described_below,_by_their_numbers_in_this_cell,_xyz_in_Å": "H 168: 0.00 0.00 0.00; O 129: 0.31 -0.91 0.15; O 79: -0.05 1.53 1.13; Zn 55: -0.83 -2.11 -0.93; In 1: -0.56 -0.46 2.41; In 21: 2.49 -0.59 0.40; Zn 69: 1.10 2.35 -0.52; O 78: 2.51 1.03 -0.81; O 130: -1.41 -0.85 -2.38; O 75: -2.66 -0.68 1.58; O 98: 0.03 2.54 -2.10; O 109: 2.59 0.28 2.28; In 11: 1.46 2.21 2.46; O 147: -2.98 2.10 -0.08; In 22: -1.65 2.93 1.43; O 102: 2.58 -2.63 -0.13; O 151: 1.38 0.19 -3.44; O 135: -1.96 -3.22 0.16; Ga 24: -0.25 -0.47 -3.76; In 6: -1.93 2.89 -1.71; O 121: 0.23 -3.59 -1.65; Ga 35: 2.93 0.74 -2.58", "about_this_form": ["Its H is bonded as at charge +1, and metals nearby trap the two further electrons. Except in Ga-rich films with no In, such forms nearly always lie over their site's form at +1 in HSE06, even with the Fermi level at the conduction edge.", "The film doesn't go back once this defect is undone, so its changes include a lasting rearrangement."], "atoms": [{"line": "O 1s of atom 129", "is": "a hydroxyl's O", "neighbours_(and_how_many_O_each_metal_has)": "Zn at 1.97 Å (4 O), In at 2.22 Å (5 O), In at 2.46 Å (3 O); H at 0.975 Å", "from_the_defect_Å": 0.97, "in_the_perfect_film": "Zn at 1.85 Å (3 O), In at 2.05 Å (5 O), In at 2.10 Å (5 O)", "moved_from_there_Å": 0.24, "initial-state_shift_in_r²SCAN_eV": 0.66, "of_which_the_change_from_the_perfect_film_eV": 0.98, "shift_with_the_hole_eV": {"r²SCAN": 1.08, "LAK": 1.18, "HSE06": 1.05}}, {"line": "In 3d of atom 1", "is": "a metal with a share of the trapped electrons", "neighbours": "O at 2.27, 2.41 and 2.46 Å; nearest metal Ga at 3.30 Å", "from_the_defect_Å": 2.51, "in_the_perfect_film": "O at 2.05, 2.12, 2.12, 2.15 and 2.23 Å; nearest metal Zn at 3.22 Å", "moved_from_there_Å": 2.65, "s_electrons_gained_in_r²SCAN": 0.42, "initial-state_shift_in_r²SCAN_eV": 0.18, "of_which_the_change_from_the_perfect_film_eV": 0.17, "shift_with_the_hole_eV": {"r²SCAN": -0.25, "LAK": -0.17, "HSE06": -0.26}}], "other_atoms_within_4_Å": {"columns": "the atom (and its neighbours), its distance from the defect in Å, its initial-state shift in r²SCAN, and the change in that from the perfect film, in eV", "rows": ["O 79 (In3Zn) 1.90 -0.04 0.19", "Zn 55 (4 O, was 3 O) 2.45 -0.15 -0.28", "In 21 (5 O) 2.59 0.19 0.22", "Zn 69 (4 O) 2.65 0.10 0.25", "O 78 (InGaZn) 2.84 -0.20 0.16", "O 130 (Ga2Zn, was InGa2) 2.89 0.34 -0.17", "O 75 (In2Ga) 3.17 -0.19 -0.43", "O 98 (In2Zn) 3.29 -0.13 0.10", "O 109 (In3) 3.46 0.05 0.11", "In 11 (5 O) 3.61 0.14 0.12", "O 147 (In2Ga, was In3) 3.65 -0.07 0.09", "In 22 (5 O, was 6 O) 3.66 -0.18 0.28", "O 102 (In2Ga) 3.69 0.34 0.15", "O 151 (InGa2) 3.72 -0.49 0.11", "O 135 (InGaZn) 3.77 -0.26 -0.29", "Ga 24 (4 O) 3.80 -0.06 -0.02", "In 6 (5 O, was 4 O) 3.87 0.18 0.20", "O 121 (Ga2Zn) 3.96 0.15 0.10", "Ga 35 (4 O) 3.97 -0.32 0.14"]}, "initial-state_shifts_in_r²SCAN_of_the_cell's_95_O_other_than_a_hydroxyl's": {"mean_change_from_the_perfect_film_of_the_11_within_4_Å_eV": 0.01, "greatest_eV": {"here": 1.04, "at_the_same_sites_in_the_perfect_film": 1.15}, "number_over_+0.8_eV": {"here": 2, "at_the_same_sites_in_the_perfect_film": 4}}, "rough_addition_to_the_shifts_beside_the_defect_if_it_were_alone,_with_no_background_or_free_carriers,_as_a_point_charge_in_the_film's_calculated_static_permittivity_eV": -0.25, "mean_seconds_for_one_hole_on_16_vCPUs,_with_the_last_two_starting_from_r²SCAN's_orbitals": {"the start in PBEsol": 355, "r²SCAN": 585, "LAK": 682, "HSE06": 2794}, "run_times": ["r²SCAN ground state, with core levels and field gradients, in VASP, 2 runs (168 to 169 atoms): 925 to 1,119 s each on 16 vCPUs (AMD EPYC, Intel Xeon).", "single points with a core hole in r²SCAN, then LAK, then HSE06, in VASP, 2 runs (169 atoms): 4,221 to 4,612 s each on 16 vCPUs (AMD EPYC).", "LAK ground state, with core levels and field gradients, in VASP (169 atoms): 1,042 s on 16 vCPUs (AMD EPYC).", "HSE06 ground state, with core levels and field gradients, in VASP (169 atoms): 2,748 s on 16 vCPUs (Intel Xeon)."]}